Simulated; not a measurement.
{"material": "amorphous HfAl₂O₅", "defect": "Lu in place of Hf", "method": "These results are calculated by density functional theory, in the hybrid HSE06 unless a key names another functional. The film is modelled by 6 periodic cells, with no surface, which were chosen from 8 for a low energy and a wide gap. First the learned potential PET-MAD-S 1.6 quenched them from the melt at about 70 K/ps, with springs to keep hot anions from pairing. r²SCAN then aged each by keeping whichever of over 100 local disturbances lowered it, and r²SCAN+rVV10 relaxed it to zero stress. Plain r²SCAN then relaxed its atoms once more. Each site is a random Hf atom of a cell. The film only relaxes about the defect, and isn't melted or annealed with it, so an impurity that was there during growth may be bonded otherwise. Our plane-wave PAW DFT code relaxed each charge at fixed volume and spin, first in r²SCAN (500 eV) from distorted starts and from the neighbouring charges' structures, and then in HSE06 (450 eV) from the best of those, at the k-point (¼, ¼, ¼), with Γ too for the band edges. Spin–orbit coupling and zero-point motion are left out. Charged cells have Kumagai and Oba's correction, and vertical levels that of Gake et al., both in our own code, with the film's dielectric constants from perturbation theory in r²SCAN, at Γ in one to three of its cells.", "known_error": "In our tests, mostly on vacancies, H and main-group guests in oxides and nitrides, a site's thermodynamic level in HSE06 moved by 0.05 eV in VASP at the same structures (root mean square), by 0.2 in a cell four times as large, and by 0.2 with 60% more starts, which moved a mean of six sites by 0.1. Most hardly moved, and a few by 1 eV or more. Those starts moved HSE06's vertical levels by 0.4 eV, and formation energies in both HSE06 and r²SCAN by 0.2, apart from two sites in Si₃N₄. Where we compared them, HSE06's gaps of such cells lay from about 1.5 eV under measured ones (SiO₂ and AlN) to about 1 over (Nb₂O₅), so whether a level near an edge is in a real film's gap isn't settled.", "check_against_measurements": "In HSE06, eleven vertical levels in amorphous oxides were 0.9 eV from measured absorption, photoemission and detrapping energies (root mean square), which misses our bar of 0.6, though an absorption also has the attraction that these leave out. The error in a change was 1.2 eV, against 2.1 for predicting none. HSE06's thermodynamic levels in two silicate glasses failed against redox potentials in melts: under 80% of pairs were in order, and changes were worse than predicting none. A melt compensates each charge and these cells don't, and the errors follow the defect's charge, by about 1 eV for each unit.", "definitions": "A level is the Fermi level at which two relaxed charges are equal in energy, whatever barrier lies between them. A vertical level keeps the atoms of its first charge, and has no attraction between electron and hole. Each method's edges are its own highest filled and lowest empty levels of the same cell with nothing added. They can be tail states, and they and the film's own traps can lie on the miscoordinated atoms that a fast quench leaves. U is the level at which a charge gains an electron less that at which it loses one. It is given only at sites where every carrier is on or beside the defect, and the spin on the Lu changes in both steps with no bond between anions made or broken, so its mean needn't be the difference of the mean levels. A carrier counts as spread if under about half of it lies in a sphere of 15 atoms' volume. So small a cell can't hold a shallow, hydrogen-like state. A state with no unpaired electron is spin-restricted. Each method has its own state of each charge, which is the lowest that it found, except that one with a spread carrier has to be 0.7 eV lower to count, and one with a carrier trapped elsewhere 0.5 eV. Charges that weren't tried can be lower, as the film itself can trap further carriers. A bond is any contact within 0.45 Å of the covalent radii's sum that no third atom bridges at over 80°. Formation energies have the Fermi level at the method's own valence edge, and exchange atoms with hcp Lu and hcp Hf. They leave out what the glass itself gained, where undoing the defect shows a gain. If the Lu held all the change, its formal valence would be the charge plus 4. An atom's spin or share is that in its Voronoi cell.", "charges_tried": ["0", "−1"], "site": "4 of 6", "place_angstrom": [10.69, 8.16, 0.79], "bonds_of_the_Hf_that_was_there_in_r2scan": "O at 2.00, O at 2.03, O at 2.05, O at 2.06, O at 2.11, O at 2.23 Å", "the_host_cells_atoms_by_number_of_bonds_in_r2scan": {"Al": {"4": 11, "5": 14, "6": 3}, "Hf": {"5": 1, "6": 5, "7": 7, "8": 1}, "O": {"3": 56, "4": 14}}, "structure_before_relaxing_made_from_the_r2scan_host": {"lattice_angstrom": [[10.934, -0.14, -0.253], [-0.141, 10.723, 0.307], [-0.256, 0.307, 10.741]], "positions_angstrom": {"Al1": [0.9, 2.64, 5.91], "Al2": [6.84, 1.38, 4.79], "Al3": [3.0, 7.56, 7.32], "Al4": [10.13, 5.94, 3.9], "Al5": [8.46, 6.09, 8.1], "Al6": [3.9, 10.09, 0.85], "Al7": [1.89, 6.0, 2.63], "Al8": [7.35, 5.9, 5.12], "Al9": [3.39, 3.3, 1.44], "Al10": [8.33, 7.01, 1.86], "Al11": [2.04, 9.38, 3.43], "Al12": [5.08, 3.22, 9.23], "Al13": [4.95, 5.26, 10.71], "Al14": [5.94, 6.22, 2.27], "Al15": [8.97, 0.22, 1.01], "Al16": [9.82, 8.04, 5.86], "Al17": [10.55, 1.04, 7.69], "Al18": [1.89, 9.73, 9.58], "Al19": [10.2, 8.96, 8.16], "Al20": [4.28, 7.53, 0.59], "Al21": [4.8, 0.83, 2.6], "Al22": [3.01, 4.69, 5.43], "Al23": [5.06, 3.91, 3.64], "Al24": [5.84, 6.25, 7.98], "Al25": [6.7, 0.94, -0.03], "Al26": [0.56, 5.75, 6.93], "Al27": [4.24, 2.04, 6.36], "Al28": [8.37, 3.32, 3.87], "Hf29": [4.0, 7.22, 4.4], "Hf30": [5.2, 9.39, 6.72], "Hf31": [0.33, 3.38, 2.32], "Hf32": [2.12, 2.41, 9.11], "Hf33": [7.44, 0.82, 7.65], "Hf34": [1.56, 6.05, 10.22], "Hf35": [10.25, 0.5, 3.95], "Hf36": [8.27, 3.82, 0.59], "Hf37": [6.69, 8.68, 10.14], "Hf38": [0.94, 0.61, 0.81], "Hf39": [10.09, 3.58, 8.93], "Hf40": [7.44, 9.19, 4.22], "Hf41": [1.86, 10.45, 6.56], "O42": [3.47, 10.21, 2.67], "O43": [1.66, 6.58, 8.1], "O44": [9.22, 10.41, 8.23], "O45": [0.13, 1.85, 9.86], "O46": [1.21, 11.11, 8.51], "O47": [4.93, 4.64, 1.82], "O48": [6.63, 3.05, 3.89], "O49": [6.11, 0.31, 3.58], "O50": [8.25, 7.4, 5.01], "O51": [1.39, 4.44, 6.02], "O52": [7.1, 5.65, 6.84], "O53": [1.16, 10.37, 4.58], "O54": [1.91, 2.19, 1.54], "O55": [6.97, 10.4, 6.09], "O56": [7.01, 7.81, 2.64], "O57": [2.44, 1.8, 5.98], "O58": [3.19, 5.27, 3.77], "O59": [5.22, 0.73, 0.87], "O60": [6.11, 3.84, 10.69], "O61": [9.22, 3.45, 2.39], "O62": [10.06, 10.07, 0.39], "O63": [6.19, 1.78, 9.06], "O64": [8.75, 7.68, 0.3], "O65": [9.27, 7.61, 7.56], "O66": [0.29, 8.8, 9.83], "O67": [1.02, 6.71, 1.07], "O68": [3.43, 6.35, 10.47], "O69": [-0.01, 1.0, 6.14], "O70": [8.74, 4.92, 4.53], "O71": [2.76, 9.15, 8.17], "O72": [6.19, 1.91, 6.39], "O73": [0.29, 9.06, 6.97], "O74": [4.41, 7.23, 2.35], "O75": [7.53, 10.19, 0.2], "O76": [0.53, 2.8, 7.7], "O77": [6.3, 9.81, 8.47], "O78": [2.5, 0.6, 10.35], "O79": [4.18, 0.24, 6.24], "O80": [8.42, 4.79, 9.39], "O81": [3.49, 6.19, 6.14], "O82": [5.21, 9.02, 0.2], "O83": [3.61, 3.36, 10.44], "O84": [7.11, 7.07, 8.9], "O85": [5.04, 4.98, 8.83], "O86": [10.49, 1.15, 1.88], "O87": [10.36, 3.62, 0.23], "O88": [-0.1, 6.77, 5.61], "O89": [3.15, 8.67, 5.77], "O90": [0.32, 2.59, 4.22], "O91": [8.98, 2.14, 7.96], "O92": [8.61, 1.71, 4.59], "O93": [10.08, 5.15, 7.61], "O94": [7.62, 5.42, 1.79], "O95": [0.99, 9.52, 2.05], "O96": [8.11, 1.76, 0.65], "O97": [5.64, 8.34, 5.02], "O98": [4.2, 2.47, 2.83], "O99": [4.32, 3.54, 5.32], "O100": [2.15, 4.62, 1.44], "O101": [9.31, 9.54, 5.07], "O102": [4.77, 7.62, 7.74], "O103": [9.88, 7.18, 2.62], "O104": [5.92, 6.62, 0.36], "O105": [5.86, 5.68, 4.08], "O106": [2.15, 7.62, 3.52], "O107": [1.23, 4.25, 9.55], "O108": [3.85, 2.57, 8.04], "O109": [8.52, 10.3, 2.91], "O110": [0.46, 5.19, 3.32], "O111": [2.63, 8.92, 11.02], "Lu112": [10.69, 8.16, 0.79]}}, "gap_in_hse06_ev": 5.54, "gap_in_r2scan_ev": 4.41, "levels": [{"charges": "0/−1", "above_valence_edge_in_hse06_ev": 0.82, "below_conduction_edge_in_hse06_ev": 4.71, "above_valence_edge_in_r2scan_ev": 0.18, "notes_on_hse06": ["Here the spin changes on the atoms beside the Lu, and hardly on the Lu itself."]}], "vertical_levels": [{"from_charge": "0", "to_charge": "−1", "above_valence_edge_in_hse06_ev": 2.34, "below_conduction_edge_in_hse06_ev": 3.2}], "states_in_hse06": [{"charge": "0", "unpaired_electrons": 1, "carriers": "on or beside the defect", "lowest_of_the_charges_tried_at_fermi_levels": "below 0.82 eV", "formation_energy_in_r2scan_ev": 2.5, "bonds_of_the_added_Lu": "O at 2.06, O at 2.09, O at 2.15, O at 2.18, O at 2.24, O at 2.29 Å", "atoms_with_most_spin": [{"atom": "O62", "spin": 0.75, "from_the_added_atom_angstrom": 2.2, "bonds": "Al at 1.79, Hf at 2.17, Lu at 2.24 Å"}, {"atom": "O75", "spin": 0.1, "from_the_added_atom_angstrom": 3.9, "bonds": "Al at 1.78, Al at 1.89, Hf at 2.13 Å"}], "unpaired_electrons_tried_in_either_method": [1], "starts": {"HSE06": 3, "r²SCAN": 8}, "largest_force_ev_per_angstrom": 0.026, "relaxed_positions_of_atoms_that_moved_over_0.15_angstrom": {"Al15": [8.91, 0.32, 1.13], "O67": [1.11, 6.59, 1.02], "O95": [0.9, 9.66, 2.0]}}, {"charge": "−1", "unpaired_electrons": 0, "lowest_of_the_charges_tried_at_fermi_levels": "above 0.82 eV", "formation_energy_in_r2scan_ev": 2.68, "correction_included_in_hse06_ev": 0.19, "bonds_of_the_added_Lu": "O at 2.10, O at 2.12, O at 2.16, O at 2.16, O at 2.21, O at 2.33 Å", "unpaired_electrons_tried_in_either_method": [0], "starts": {"HSE06": 1, "r²SCAN": 6}, "largest_force_ev_per_angstrom": 0.014}]}